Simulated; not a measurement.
{"material": "amorphous As₅₀Se₃₇Te₁₃", "family": "selector and phase-change alloys", "design": {"base": "As", "second": "Se", "second_percent": 37, "third": "Te", "third_percent": 13, "fourth": null, "fourth_percent": 0}, "nominal_atomic_percent": {"As": 50.0, "Se": 37.0, "Te": 13.0}, "method": "One cell of this glass, which learned potentials quenched from the melt and DFT then relaxed. One cell's values scatter about the glass's. The melts were cooled under a load, which was chosen to bring six trial glasses near their measured densities. So fast a quench leaves more disorder than a real glass has, and the composition may really crystallise or unmix. VASP then calculated the cells in r²SCAN+rVV10 at one k-point, without spin. A cell counts as relaxed if no force is over 0.15 eV/Å. A learned potential proposes how the ions follow a strain or a field, and directions in which it slides are pinned. That can leave one cell's modulus a fifth too high. The moduli are Voigt's averages, an upper bound. Neighbours are counted within 0.4 Å of the sum of their covalent radii but not across four-membered rings, and their means are over the atoms. The mean bond length averages each kind of bond's median. The formation energy is from the elements' crystals and molecules, whose runs had their own cutoff and k-meshes, with no correction. The electrons' responses are plain r²SCAN's. The spectrum is of independent electrons on a finer mesh, with the empty bands raised by HSE06's shift. Tauc's line is fitted where α is 100,000 to 400,000 per cm. The index is at 1550 nm, from that spectrum alone. The index leaves out the defects' absorption, below the Tauc gap or under 0.25 eV in r²SCAN. A nearly gapless cell's index can be a fifth from the others'.", "check_against_measurements": {"summary": "Against measurements on chalcogenide films and glasses, this method's mean error, and its root-mean-square error in a change, were: density 3% low and 4% (32 cases, and 1 with no value); Young's modulus 14% low and 20% (32 cases); index 7% high and 11% (18 cases); dielectric constant κ 4% high and 24% (8 cases, and 2 with no value); Tauc gap 22% low and 29% (27 cases). Over amorphous materials of all sorts, they were 1% high and 2% for 50 bond lengths, and 1% high and 13% for 53 coordination numbers. Between like materials the Tauc gap did no better than predicting no change. There were too few cases to judge dielectric constant κ. No formation energy or thermal conductivity was compared.", "properties": {"density": {"bar": "met", "least_change_taken_as_resolved": "10%"}, "Young's modulus": {"bar": "missed, with an error in a change of 20%, against a bar of 13% and 44% for predicting no change", "least_change_taken_as_resolved": "22%"}, "refractive index": {"bar": "missed, with an error in a change of 11%, against a bar of 3.5% and 22% for predicting no change", "least_change_taken_as_resolved": "13%"}, "mean bond length": {"bar": "missed, with an error in a change of 2.7% among films, against a bar of 2% and 22% for predicting no change", "least_change_taken_as_resolved": "4%"}, "mean coordination number": {"bar": "missed, with an error in a change of 13% (15% among films), against a bar of 10% and 69% for predicting no change", "least_change_taken_as_resolved": "17%"}}, "failed": {"Tauc gap, between like materials": "an error in a change of 29%, against a bar of 9% and 24% for predicting no change"}}, "atoms_in_the_cell": {"As": 50, "Se": 37, "Te": 13}, "density_g_per_cm3": 4.808, "youngs_modulus_gpa": 21.968, "mean_coordination": 2.5, "mean_bond_length_angstrom": 2.492, "formation_energy_ev_per_atom": 0.022, "static_dielectric_constant": 17.106, "refractive_index": 3.478, "tauc_gap_ev": 1.066, "bulk_modulus_gpa": 18.042, "shear_modulus_gpa": 8.468, "electronic_dielectric_constant": 10.977, "hse06_gap_between_levels_at_gamma_ev": 0.957, "failures": [], "structure_from_the_learned_potential": {"cubic_cell_side_angstrom": 14.253, "positions_angstrom": {"As": [[8.16, 7.392, 7.561], [1.774, 0.932, 6.251], [14.045, 4.241, 5.978], [13.286, 3.758, 13.608], [6.919, 11.092, 0.246], [4.187, 12.126, 10.759], [3.189, 0.451, 4.242], [3.481, 1.311, 9.425], [5.062, 6.37, 12.636], [5.7, 5.086, 8.726], [0.454, 10.034, 0.316], [9.451, 3.869, 1.857], [1.918, 11.433, 11.569], [8.833, 7.303, 1.341], [3.582, 5.266, 0.057], [13.157, 8.123, 0.694], [11.163, 5.721, 7.011], [3.127, 2.606, 3.048], [13.991, 7.015, 3.552], [4.101, 13.285, 8.519], [10.026, 9.901, 11.229], [11.099, 9.647, 3.436], [9.307, 4.119, 4.329], [11.856, 14.185, 6.059], [4.885, 8.612, 8.711], [3.765, 8.874, 0.302], [12.649, 1.708, 12.325], [8.137, 7.712, 3.69], [5.547, 4.208, 1.132], [4.408, 9.633, 5.464], [3.587, 11.668, 2.894], [11.488, 12.298, 7.635], [13.465, 9.257, 8.941], [12.836, 13.195, 9.583], [7.487, 12.389, 12.464], [2.519, 3.396, 13.065], [7.962, 2.03, 4.381], [7.779, 13.161, 7.22], [11.38, 6.544, 9.356], [10.753, 13.287, 4.0], [5.635, 2.883, 11.493], [6.782, 7.216, 9.597], [12.622, 7.478, 12.525], [1.314, 8.507, 6.434], [13.017, 12.253, 3.43], [13.332, 13.5, 14.223], [10.338, 0.552, 0.613], [13.88, 1.033, 8.724], [8.898, 5.039, 7.746], [5.959, 2.635, 5.796]], "Se": [[4.103, 4.792, 10.485], [13.336, 9.085, 6.119], [0.543, 6.491, 1.295], [13.946, 14.143, 2.241], [4.432, 3.961, 4.472], [4.714, 1.927, 1.328], [12.898, 4.896, 3.984], [0.996, 7.693, 8.77], [7.918, 0.722, 0.689], [1.307, 0.965, 10.437], [10.124, 8.431, 8.525], [1.712, 6.636, 4.853], [11.228, 2.295, 2.138], [10.768, 5.845, 1.394], [3.101, 11.644, 5.364], [10.19, 7.857, 12.486], [13.388, 9.476, 11.518], [7.394, 2.882, 10.035], [10.319, 7.762, 4.662], [7.394, 5.576, 4.442], [0.295, 2.205, 4.831], [10.291, 1.752, 12.803], [0.898, 2.724, 0.502], [4.492, 11.221, 0.019], [6.019, 10.164, 7.185], [9.459, 12.79, 8.91], [6.358, 14.001, 8.989], [5.443, 10.135, 3.319], [5.3, 0.359, 5.26], [2.964, 2.641, 7.449], [5.82, 7.693, 0.458], [11.918, 3.45, 6.935], [12.629, 11.246, 0.389], [9.851, 11.215, 4.803], [9.803, 9.475, 1.359], [9.541, 5.112, 10.07], [13.93, 12.855, 5.586]], "Te": [[3.193, 8.243, 12.053], [7.269, 12.949, 2.116], [12.126, 2.61, 9.911], [0.7, 11.681, 9.07], [4.634, 14.14, 12.331], [1.319, 10.233, 2.831], [0.696, 4.993, 11.986], [10.063, 12.044, 12.895], [8.99, 1.243, 6.687], [7.156, 4.054, 13.323], [7.34, 10.024, 11.222], [4.243, 6.647, 7.081], [1.628, 13.361, 13.401]]}}, "structure_relaxed_by_dft": {"cubic_cell_side_angstrom": 14.221, "positions_angstrom": {"As": [[8.112, 7.245, 7.588], [1.781, 0.917, 6.318], [13.954, 4.282, 6.047], [13.16, 3.867, 13.451], [6.924, 10.886, 0.652], [4.294, 11.954, 10.609], [3.131, 0.362, 4.253], [3.447, 1.219, 9.458], [4.922, 6.277, 12.699], [5.679, 4.916, 8.769], [0.489, 10.178, 0.283], [9.405, 4.031, 1.876], [1.988, 11.401, 11.544], [8.833, 7.478, 1.404], [3.429, 5.155, 0.125], [13.13, 8.302, 0.704], [11.067, 5.648, 7.125], [3.047, 2.528, 3.041], [13.965, 7.06, 3.569], [4.108, 13.206, 8.454], [10.084, 9.789, 11.152], [11.182, 9.717, 3.528], [9.188, 4.291, 4.349], [11.891, 0.009, 5.987], [4.916, 8.6, 8.846], [3.666, 8.797, 0.337], [12.528, 1.803, 12.194], [8.144, 7.895, 3.758], [5.445, 4.128, 1.215], [4.523, 9.506, 5.529], [3.619, 11.626, 3.01], [11.517, 12.205, 7.369], [13.303, 9.478, 8.416], [12.784, 13.169, 9.397], [7.447, 11.832, 12.642], [2.466, 3.233, 13.092], [7.892, 2.151, 4.295], [7.745, 13.043, 6.905], [11.312, 6.368, 9.52], [10.836, 13.435, 3.865], [5.485, 2.783, 11.54], [6.763, 7.103, 9.638], [12.621, 7.612, 12.517], [1.512, 8.32, 6.569], [13.127, 12.374, 3.348], [13.604, 13.75, 14.19], [10.325, 0.642, 0.578], [13.817, 1.088, 8.617], [8.83, 4.881, 7.86], [5.927, 2.639, 5.782]], "Se": [[4.035, 4.6, 10.504], [13.562, 9.293, 5.987], [0.513, 6.638, 1.303], [14.134, 0.083, 2.282], [4.315, 3.919, 4.494], [4.617, 1.837, 1.294], [12.875, 4.943, 4.009], [0.556, 7.615, 8.72], [7.883, 0.7, 0.676], [1.218, 0.96, 10.4], [10.079, 8.29, 8.583], [1.73, 6.598, 4.868], [11.172, 2.417, 2.075], [10.768, 5.993, 1.475], [3.09, 11.441, 5.451], [10.154, 7.816, 12.535], [12.924, 9.653, 11.403], [7.122, 2.812, 9.907], [10.347, 7.852, 4.728], [7.244, 5.735, 4.283], [0.4, 2.304, 4.888], [10.17, 1.827, 12.714], [0.708, 2.762, 0.497], [4.538, 11.119, 0.207], [6.116, 10.065, 7.232], [9.414, 12.528, 8.591], [6.429, 13.782, 8.812], [5.485, 10.045, 3.372], [5.293, 0.361, 5.203], [3.083, 2.6, 7.538], [5.705, 7.55, 0.512], [11.797, 3.372, 6.768], [12.7, 11.54, 0.318], [9.848, 11.385, 4.684], [9.941, 9.572, 1.395], [9.446, 5.016, 10.204], [14.036, 12.961, 5.52]], "Te": [[3.143, 8.267, 12.032], [7.223, 12.994, 2.208], [12.026, 2.661, 9.76], [0.77, 11.763, 8.993], [5.513, 13.705, 12.145], [1.33, 10.291, 2.812], [0.773, 4.885, 11.865], [9.991, 12.144, 12.573], [9.005, 1.174, 6.51], [7.008, 4.048, 13.328], [7.239, 9.532, 11.37], [4.078, 6.639, 7.305], [1.887, 13.31, 13.352]]}}, "run_times": ["melt and quench on a learned NEP in LAMMPS, and an anneal on PET-MAD-S 1.6, 6 runs (100 atoms): 748 to 843 s each on 4 vCPUs (Intel Xeon).", "r²SCAN+rVV10 relaxation in VASP, 6 runs (100 atoms): 609 to 1,824 s each on 16 vCPUs (AMD EPYC, Intel Xeon).", "r²SCAN response to a field in VASP, 4 runs (100 atoms): 1,416 to 2,612 s each on 16 vCPUs (AMD EPYC, Intel Xeon).", "r²SCAN+rVV10 force constants in VASP, 4 runs (100 atoms): 373 to 573 s each on 16 vCPUs (AMD EPYC, Intel Xeon).", "r²SCAN+rVV10 elastic constants in VASP, 6 runs (100 atoms): 935 to 1,528 s each on 16 vCPUs (AMD EPYC, Intel Xeon).", "HSE06 levels in VASP, 4 runs (100 atoms): 181 to 256 s each on 16 vCPUs (AMD EPYC).", "r²SCAN optical spectrum in VASP, 4 runs (100 atoms): 434 to 709 s each on 16 vCPUs (AMD EPYC, Intel Xeon)."]}